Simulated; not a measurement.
{"formula": "CeEuNi2Sn4", "space_group": "Amm2", "property": "orbital make-up of the electronic states", "method": {"name": "r²SCAN, with Löwdin's projections of the states", "program": "our DFT code", "known_error": "In our tests on 61 crystals, our DFT code and VASP agreed within 0.05 eV on a centre and 1 point on a share nine times in ten, but another choice of orbitals often changes a share by 10 to 60% of itself, and typically moves a centre by 0.1 eV, or by 0.3 for an early metal's d and 0.7 for a metal's p."}, "notes": ["Our DFT code projects the states on free atoms' orbitals, made orthogonal by Löwdin's method, and our own script averages over energy, so counts and shares are approximate.", "A shell's centre is the mean energy of the middle 80% of its filled states, over all its element's atoms, and its marks are the means around their 10% and 90% points. Its count includes its share of the bonds, so a formally empty shell has one too.", "Energies are from the Fermi level, and states are counted down to −12 eV, or −17 for Ce 5d, Eu 5d, Sn 5s and Sn 5p. A shell may have gaps between its marks, so its centre is a mean and needn't be a level. Weight in a distant band can pull a mark far out, and the centre too.", "Densities of states are of both spins, and are converged to about 5%, except beside narrow peaks and in dips. Those at the Fermi level are averaged over about 0.1 eV, so beside a steep edge they take in its tail.", "The rest of the states lies in shells that aren't named, such as most elements' outer s, or in no orbital, as between the atoms. Most metals' empty p shells aren't projected on, so their neighbours' counts and shares take in part of that weight.", "The d shells of Ce and Eu are wide enough to take in part of the neighbours' states, so their weight in the filled states and at the Fermi level can be too high.", "The remaining notes are on the crystal's structure and ground state.", "r²SCAN leaves the 4f electron of trivalent Ce at the Fermi level, which can make an insulator a metal. A partly filled 4f shell has several states in r²SCAN, and a calculation can end in one that is up to 0.1 eV per atom above the lowest. r²SCAN puts Eu's filled 4f levels too high, which narrows the gap of a compound of divalent Eu or closes it, and its volume can be 5% too small.", "r²SCAN can give a metal moments that are too large, or that the real one lacks, and can choose the wrong order."], "caution": "The crystal's structure or ground state is in some doubt; see the notes after the results.", "structure": {"cell": {"a": 4.508, "b": 4.496, "c": 18.344}, "sites": [["Ce", "2a", 0, 0, 0], ["Eu", "2b", 0.5, 0, 0.2209], ["Ni", "2a", 0, 0, 0.7943], ["Ni", "2b", 0.5, 0, 0.431], ["Sn", "2a", 0, 0, 0.3619], ["Sn", "2a", 0, 0, 0.6592], ["Sn", "2b", 0.5, 0, 0.5653], ["Sn", "2b", 0.5, 0, 0.861]], "relaxed_in": "r²SCAN", "starting_structure": "a calculated one from the Open Quantum Materials Database"}, "values": {"filled_shells": {"Ce 5d": {"electrons_per_atom": 2.2, "centre_eV": -2.3, "lower_mark_eV": -7.1, "upper_mark_eV": -0.4}, "Ce 4f": {"electrons_per_atom": 1.2, "centre_eV": -0.47, "lower_mark_eV": -1.4, "upper_mark_eV": -0.2}, "Eu 5d": {"electrons_per_atom": 1.8, "centre_eV": -2.88, "lower_mark_eV": -8.2, "upper_mark_eV": -0.5}, "Eu 4f": {"electrons_per_atom": 6.8, "centre_eV": -0.38, "lower_mark_eV": -0.5, "upper_mark_eV": -0.3}, "Ni 3d": {"electrons_per_atom": 8.9, "centre_eV": -1.94, "lower_mark_eV": -3.0, "upper_mark_eV": -1.0}, "Sn 5s": {"electrons_per_atom": 1.3, "centre_eV": -7.75, "lower_mark_eV": -9.8, "upper_mark_eV": -3.8}, "Sn 5p": {"electrons_per_atom": 2.8, "centre_eV": -2.9, "lower_mark_eV": -6.5, "upper_mark_eV": -0.8}}, "states_at_the_fermi_level_per_eV_per_atom": 0.6, "mean_states_per_eV_per_atom_in_ranges_from_the_fermi_level": {"−1.5 to 0 eV": 1.36, "−0.3 to 0 eV": 0.94, "0 to 0.3 eV": 0.56, "0 to 1.5 eV": 1.09}, "shares_at_the_fermi_level_percent": {"Sn 5p": 23, "Ni 3d": 22, "Eu 4f": 17, "Ce 5d": 12, "Ce 4f": 11, "Eu 5d": 8, "Sn 5s": 4, "the rest": 4}, "states_at_the_fermi_level_per_eV_per_atom_of_its_element": {"Ce 5d": 0.59, "Ce 4f": 0.51, "Eu 5d": 0.38, "Eu 4f": 0.81, "Ni 3d": 0.52, "Sn 5s": 0.048, "Sn 5p": 0.27}}, "ground_state": {"method": "r²SCAN", "program": "our DFT code", "energy_above_hull_meV_per_atom": 1, "magnetic_order": "antiferromagnetic", "kind_of_order_is_decided_in_this_method": false}, "notes_on_the_results": {"notes": ["Within 1.5 eV of the Fermi level the density of states, per eV and atom and averaged over about 0.1 eV, is highest (3.89) at −0.40 eV. It stays above half of that from −0.53 to −0.23 eV. Within 1.5 eV of the Fermi level it is lowest (0.50) at +0.95 eV.", "These states are calculated without spin–orbit coupling, which would split Ce 4f, Eu 4f and Sn 5p.", "The remaining notes are on the crystal's structure and ground state.", "The magnetic order is undecided, since the lowest states are too close to rank with confidence."]}, "run_times": {"this_property": ["Our DFT code, r²SCAN single point with density of states, with its SCF unconverged (16 atoms, 144 k-points, 847-point k-mesh for the density of states, spin-polarised): 7.0 min on 16 vCPUs (AMD EPYC).", "Our DFT code, r²SCAN single point with density of states (16 atoms, 144 k-points, 847-point k-mesh for the density of states, spin-polarised): 14 min on 32 vCPUs (AMD EPYC).", "Together these used 9.3 vCPU-hours."]}}